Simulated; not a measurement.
{"formula": "TaRu2Te6", "space_group": "C2/m", "property": "Bader charges", "method": {"name": "r²SCAN+rVV10, with Bader's analysis of the density", "program": "our DFT code", "known_error": "In our tests on over 100 crystals, our DFT code's and VASP's mean charges of an element differed by 0.01 e in the median, and by about 0.3 e at most, in perchlorates, where our DFT code's match a calculation with all the electrons."}, "notes": ["Sites are numbered by element in the order of the structure's list, and are given only where an element's atoms differ by 0.05 e or more.", "A Bader charge is not an oxidation state: in a salt it's usually smaller, and in an alloy it also counts how the atoms share the space.", "Our own script averages the atoms' charges, and gives any maximum of the density on a bond between two like atoms of a non-metal or metalloid to those atoms.", "Electrons between the atoms, as in an electride, count as an atom's unless the density has a maximum there.", "The values leave out spin–orbit coupling."], "caution": "The crystal's structure or ground state is in some doubt; see the notes after the results.", "values": {"mean_charges_e": {"Ru": -0.12, "Ta": 1.31, "Te": -0.18}, "charges_of_unlike_sites_e": {"Te1": -0.18, "Te2": 0.02, "Te3": -0.37}, "mean_basin_volumes_Å3": {"Ru": 16.6, "Ta": 15.2, "Te": 30.9}}, "structure": {"cell": {"a": 14.239, "b": 3.756, "c": 10.38, "beta": 122.48}, "sites": [["Ru", "4i", 0.3598, 0, 0.7076], ["Ta", "2a", 0, 0, 0], ["Te", "4i", 0.0013, 0, 0.2689], ["Te", "4i", 0.3001, 0, 0.4106], ["Te", "4i", 0.3305, 0, 0.9314]], "relaxed_in": "r²SCAN+rVV10", "starting_structure": "a calculated one from the Open Quantum Materials Database"}, "ground_state": {"method": "r²SCAN+rVV10", "program": "our DFT code", "energy_above_hull_meV_per_atom": 125, "magnetic_order": "ferromagnetic", "kind_of_order_is_decided_in_this_method": false}, "notes_on_the_results": {"notes": ["The remaining notes are on the crystal's structure and ground state.", "The magnetic order is undecided, since the lowest states are too close to rank with confidence. DFT often gives a metal weak moments that the real one lacks, so this one's may not be real."]}, "run_times": {"this_property": ["Our DFT code, r²SCAN+rVV10 single point with Bader charges (9 atoms, 432 k-points, spin-polarised): 52 s on 16 vCPUs (AMD EPYC)."]}}